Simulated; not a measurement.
{"formula": "AlAs", "crystal": "AlAs", "space_group": "F-43m", "property": "how much a point defect lowers the lattice thermal conductivity", "of": {"defect": "F on As's site", "site": "4c (0.25, 0.25, 0.25)", "charge": 2, "unpaired_electrons": 0, "guest's_distance_from_that_site_in_r²SCAN_Å": 0.94, "masses_amu": {"F": 19.0, "As": 74.9}, "1e20_per_cm3_as_percent_of_the_atoms": 0.23}, "series": ["Defects on As's site in AlAs, at a charge of +2, as scatterers of heat", "F on As's site in AlAs, at each charge, as a scatterer of heat", "F on As's site in different crystals, at a charge of +2, as a scatterer of heat"], "method": {"programs": "VASP 6.6.1 for the forces, phono3py 4.13 for three-phonon scattering and the Boltzmann equation, FourPhonon 1.3 for four-phonon scattering, and our own scripts for the sum over the three lowest branches, isotope scattering (by Tamura's formula), relaxations, force constants and T-matrix", "steps": ["The defect's spin and starting structure were taken from a separate search of ours in VASP, among several structures. By that search's energies in r²SCAN, set against HSE06's band edges, this is its stable charge for Fermi levels from 0 to 0.86 eV above the valence-band top, in a gap of 2.09 eV.", "It was relaxed in r²SCAN in supercells of 64 and 216 sites, and from r²SCAN's structure in HSE06 and in PBEsol in 64, each at that method's own lattice constants, in a uniform background charge. Since one k-point can distort a defect in the small supercell, r²SCAN relaxed it there with 4 symmetric ones, and the force that one alone then leaves was taken out of the other two methods' relaxations. Its distances and stretching constants are given for the large supercell in r²SCAN, and for the small one in the other two.", "In each of those, force constants were calculated for the guest and its first neighbours, and for any far-moved or spin-bearing atoms and their neighbours, by moves of ±0.02 Å, with symmetry used for equivalent atoms. In r²SCAN's small supercell that was done for the nearest 19 atoms, out to about the second neighbours, and every method takes the outer ones' part from there. HSE06 and PBEsol take the change from the small supercell to the large one from r²SCAN. Further out, to about 11 Å, the change in the force constants comes from the defect's strain and the pure crystal's third-order constants.", "Each phonon's rate of scattering is the T-matrix's, which holds to all orders for one defect in an endless crystal (after Mingo and others, 2010). It's averaged over the defect's orientations, multiplied by the concentration, and added to the phonon's other rates. A rate that is given for a frequency is a weighted mean over the phonons within about 12% of it, each scaled to it as the fourth power (or within about 20% and as the square, for the pure crystal's). So near a sharp resonance it can be far from the rate at that very frequency. Mass and bonds interfere, so their separate parts don't add up to the whole. A resonance here is a frequency at which one scattering channel's phase shift rises through an odd multiple of π/2, where that channel scatters as strongly as it can. It may be sharp or very broad, and is counted only if the shift goes on by at least 0.1π before it falls back. The shifts are found with the crystal's spectrum smoothed over about 0.2% of its highest frequency, so a resonance that needs a sharper feature of that spectrum, such as a flat band's edge, isn't counted. In 200 tests on coarser grids of frequencies and wavevectors, 96% gave the same result within 3%. In the others the lowest resonance moved by up to 60%, or was found on only one grid.", "The pure crystal was relaxed in each method, at 0 K and with no thermal expansion. HSE06's was relaxed in r²SCAN with the hybrid's change in the forces and stress added, as found in a supercell of 64 atoms.", "Its harmonic force constants come from moving each atom by ±0.02 Å, in r²SCAN in a supercell of 216 atoms. HSE06's and PBEsol's are those, plus the method's own difference from r²SCAN in 64 atoms. Each supercell has one k-point, away from Γ, and a cutoff of 420 eV. The dipoles' long-range part has VASP's Born charges in PBEsol, and the electronic permittivity in r²SCAN from our DFT code. It's multiplied by 0.99 in HSE06 and 0.89 in PBEsol, as fitted to their distant force constants.", "Its third- and fourth-order constants were fitted to the forces in small, randomly shaken supercells, in r²SCAN and in PBEsol. HSE06 has no fit of its own. It takes r²SCAN's, with the third order multiplied by 1.01, the ratio of the two methods' cubic forces in one shaken supercell.", "The conductivity is the lattice's alone, with three-phonon, four-phonon and natural isotope scattering, and is a mean over directions unless one is named. Relaxation times were summed over a mesh of 29,791 wavevectors, except in the three lowest branches, which our own script summed over 6,000 distinct ones that crowd towards Γ. There the three- and four-phonon rates are interpolated, with the three-phonon ones near Γ calculated on meshes two and four times as fine. For longer waves than were calculated, both are taken to fall as the square of the frequency. What the full solution of the Boltzmann equation adds to the relaxation times' result was taken from a mesh of 9,261 wavevectors, and the tunnelling between branches was added."], "known_error": "This method missed our pass mark against measurements at 300 K. For 11 impurities that give few free carriers, r²SCAN's added thermal resistivity is typically off by a factor of 1.6, either way, where the mark was 1.5. The worst three are off by 2.5 to 3, and the conductivity itself typically by 22%. Of 21 pairs of their samples that differ clearly, 15 are in the right order. A twelfth impurity gave no result. It's much worse for dopants that give free carriers. For five in Si, 3C-SiC and GaN, the measured added resistivity is typically four times r²SCAN's, and can be far more, probably because the carriers' own scattering is left out. So these values aren't those of a crystal with that many free carriers. The change in the force constants is cut off beyond the nearest atoms, in every method alike. Against r²SCAN's own forces for a frozen sound wave, on ten dopants, that put the bonds' part of the scattering off by about 10% in the middle of the acoustic band, and by a typical factor of 1.5 (2.7 at worst) at the lowest frequencies tested, either way. Against published calculations of 12 defects, r²SCAN's added resistivity is within 40% for nine. For three shallow dopants it's about two to four times smaller than theirs, which we haven't explained."}, "results": {"r²SCAN": {"mean_conductivity_at_300_K_without_free_carriers_W_per_m_K": {"pure": 99.9, "1e17 per cm³": 99.3, "1e18 per cm³": 94.2, "1e19 per cm³": 66.3, "1e20 per cm³": 25.8, "1e21 per cm³": 8.14}, "defects_per_cm3_that_lower_it_by": {"a tenth": 1.9e+18, "half": 2.3e+19}, "with_1e20_defects_per_cm3": {"fall_at_300_K_percent": 74, "added_thermal_resistivity_at_300_K_m_K_per_kW": 29, "conductivity_at_300_K_with_part_of_the_scattering_W_per_m_K": {"the change of mass alone": 61.0, "the change of the bonds alone": 24.7}, "other_conductivities_W_per_m_K": {"at 200 K": {"pure": 173, "with_defects": 34.0}, "at 400 K": {"pure": 68.4, "with_defects": 21.5}, "at 600 K": {"pure": 39.9, "with_defects": 16.5}, "with boundaries that limit free paths to 20 nm, at 300 K": {"pure": 9.52, "with_defects": 5.73}, "with boundaries that limit free paths to 100 nm, at 300 K": {"pure": 27.6, "with_defects": 10.2}, "with boundaries that limit free paths to 1000 nm, at 300 K": {"pure": 68.7, "with_defects": 16.6}}, "below_which_half_of_the_heat_is_carried_by_relaxation_times_at_300_K": {"frequency_THz": {"pure": 2.5}, "free_path_nm": {"pure": 350}}, "mean_scattering_rates_of_phonons_at_300_K_per_ns": {"0.5 THz": {"by_the_defects": 0.085, "by_their_mass_alone": 0.0085, "by_their_bonds_alone": 0.079, "in_the_pure_crystal": 1.0}, "1 THz": {"by_the_defects": 1.6, "by_their_mass_alone": 0.14, "by_their_bonds_alone": 1.6, "in_the_pure_crystal": 3.3}, "1.5 THz": {"by_the_defects": 11, "by_their_mass_alone": 0.73, "by_their_bonds_alone": 14, "in_the_pure_crystal": 4.8}, "2 THz": {"by_the_defects": 59, "by_their_mass_alone": 2.5, "by_their_bonds_alone": 120, "in_the_pure_crystal": 7.1}, "3 THz": {"by_the_defects": 100, "by_their_mass_alone": 18, "by_their_bonds_alone": 100, "in_the_pure_crystal": 18}, "4 THz": {"by_the_defects": 120, "by_their_mass_alone": 55, "by_their_bonds_alone": 110, "in_the_pure_crystal": 54}}}, "lowest_resonance": "none up to 4.5 THz, below which over 90% of the pure crystal's heat is carried", "the_guest's_neighbours": [{"to": "2 Al", "distance_Å": 1.91, "stretching_constant_eV_per_Å2": 2.3}, {"to": "2 Al", "distance_Å": 3.68, "stretching_constant_eV_per_Å2": -0.2}], "As's_neighbours_in_the_pure_crystal": [{"to": "4 Al", "distance_Å": 2.46, "stretching_constant_eV_per_Å2": 5.8}], "principal_stiffnesses_against_moving_that_atom_alone_eV_per_Å2": {"F": [2.9, 3.7, 6.5], "As in the pure crystal": [11.1, 11.1, 11.1]}}, "HSE06": {"mean_conductivity_at_300_K_without_free_carriers_W_per_m_K": {"pure": 99.6, "1e17 per cm³": 99.0, "1e18 per cm³": 94.0, "1e19 per cm³": 66.4, "1e20 per cm³": 25.7, "1e21 per cm³": 8.01}, "defects_per_cm3_that_lower_it_by": {"a tenth": 1.9e+18, "half": 2.3e+19}, "with_1e20_defects_per_cm3": {"fall_at_300_K_percent": 74, "added_thermal_resistivity_at_300_K_m_K_per_kW": 29, "conductivity_at_300_K_with_part_of_the_scattering_W_per_m_K": {"the change of mass alone": 61.1, "the change of the bonds alone": 24.3}, "other_conductivities_W_per_m_K": {"at 200 K": {"pure": 173, "with_defects": 33.7}, "at 400 K": {"pure": 68.3, "with_defects": 21.4}, "at 600 K": {"pure": 40.2, "with_defects": 16.5}, "with boundaries that limit free paths to 20 nm, at 300 K": {"pure": 9.58, "with_defects": 5.73}, "with boundaries that limit free paths to 100 nm, at 300 K": {"pure": 27.6, "with_defects": 10.2}, "with boundaries that limit free paths to 1000 nm, at 300 K": {"pure": 68.2, "with_defects": 16.7}}, "below_which_half_of_the_heat_is_carried_by_relaxation_times_at_300_K": {"frequency_THz": {"pure": 2.5}, "free_path_nm": {"pure": 360}}, "mean_scattering_rates_of_phonons_at_300_K_per_ns": {"0.5 THz": {"by_the_defects": 0.086, "by_their_mass_alone": 0.0085, "by_their_bonds_alone": 0.079, "in_the_pure_crystal": 1.1}, "1 THz": {"by_the_defects": 1.6, "by_their_mass_alone": 0.14, "by_their_bonds_alone": 1.6, "in_the_pure_crystal": 3.3}, "1.5 THz": {"by_the_defects": 11, "by_their_mass_alone": 0.74, "by_their_bonds_alone": 14, "in_the_pure_crystal": 4.5}, "2 THz": {"by_the_defects": 58, "by_their_mass_alone": 2.6, "by_their_bonds_alone": 120, "in_the_pure_crystal": 7.2}, "3 THz": {"by_the_defects": 100, "by_their_mass_alone": 19, "by_their_bonds_alone": 100, "in_the_pure_crystal": 19}, "4 THz": {"by_the_defects": 120, "by_their_mass_alone": 56, "by_their_bonds_alone": 110, "in_the_pure_crystal": 46}}}, "lowest_resonance": "none up to 4.5 THz, below which over 90% of the pure crystal's heat is carried", "the_guest's_neighbours": [{"to": "2 Al", "distance_Å": 1.92, "stretching_constant_eV_per_Å2": 2.0}, {"to": "2 Al", "distance_Å": 3.68, "stretching_constant_eV_per_Å2": -0.3}], "As's_neighbours_in_the_pure_crystal": [{"to": "4 Al", "distance_Å": 2.46, "stretching_constant_eV_per_Å2": 5.9}], "principal_stiffnesses_against_moving_that_atom_alone_eV_per_Å2": {"F": [2.8, 3.7, 5.9], "As in the pure crystal": [11.3, 11.3, 11.3]}}, "PBEsol": {"mean_conductivity_at_300_K_without_free_carriers_W_per_m_K": {"pure": 70.6, "1e17 per cm³": 70.3, "1e18 per cm³": 67.6, "1e19 per cm³": 51.2, "1e20 per cm³": 21.5, "1e21 per cm³": 6.91}, "defects_per_cm3_that_lower_it_by": {"a tenth": 2.6e+18, "half": 3.2e+19}, "with_1e20_defects_per_cm3": {"fall_at_300_K_percent": 70, "added_thermal_resistivity_at_300_K_m_K_per_kW": 32, "conductivity_at_300_K_with_part_of_the_scattering_W_per_m_K": {"the change of mass alone": 49.0, "the change of the bonds alone": 20.8}, "other_conductivities_W_per_m_K": {"at 200 K": {"pure": 122, "with_defects": 28.4}, "at 400 K": {"pure": 48.3, "with_defects": 17.8}, "at 600 K": {"pure": 28.2, "with_defects": 13.4}, "with boundaries that limit free paths to 20 nm, at 300 K": {"pure": 8.2, "with_defects": 4.99}, "with boundaries that limit free paths to 100 nm, at 300 K": {"pure": 21.5, "with_defects": 8.63}, "with boundaries that limit free paths to 1000 nm, at 300 K": {"pure": 47.8, "with_defects": 13.9}}, "below_which_half_of_the_heat_is_carried_by_relaxation_times_at_300_K": {"frequency_THz": {"pure": 2.1}, "free_path_nm": {"pure": 310}}, "mean_scattering_rates_of_phonons_at_300_K_per_ns": {"0.5 THz": {"by_the_defects": 0.12, "by_their_mass_alone": 0.011, "by_their_bonds_alone": 0.11, "in_the_pure_crystal": 1.4}, "1 THz": {"by_the_defects": 2.4, "by_their_mass_alone": 0.18, "by_their_bonds_alone": 2.5, "in_the_pure_crystal": 3.4}, "1.5 THz": {"by_the_defects": 19, "by_their_mass_alone": 0.97, "by_their_bonds_alone": 27, "in_the_pure_crystal": 5.1}, "2 THz": {"by_the_defects": 100, "by_their_mass_alone": 4.0, "by_their_bonds_alone": 150, "in_the_pure_crystal": 14}, "3 THz": {"by_the_defects": 110, "by_their_mass_alone": 34, "by_their_bonds_alone": 110, "in_the_pure_crystal": 35}, "4 THz": {"by_the_defects": 120, "by_their_mass_alone": 82, "by_their_bonds_alone": 110, "in_the_pure_crystal": 43}}}, "lowest_resonance": {"frequency_THz": 4.0}, "the_guest's_neighbours": [{"to": "2 Al", "distance_Å": 1.91, "stretching_constant_eV_per_Å2": 2.5}, {"to": "2 Al", "distance_Å": 3.67, "stretching_constant_eV_per_Å2": -0.2}], "As's_neighbours_in_the_pure_crystal": [{"to": "4 Al", "distance_Å": 2.46, "stretching_constant_eV_per_Å2": 5.8}], "principal_stiffnesses_against_moving_that_atom_alone_eV_per_Å2": {"F": [2.4, 3.4, 6.4], "As in the pure crystal": [10.4, 10.4, 10.4]}}}, "agreement": "At 300 K, 1e20 of these defects per cm³ lower the mean conductivity by 74% in r²SCAN, 74% in HSE06 and 70% in PBEsol. So the methods agree closely on the added resistivity, whose largest value is 1.13 times the smallest. Beside that of the As that it replaces, the guest's mean stiffness is 61% lower in r²SCAN, 63% lower in HSE06 and 61% lower in PBEsol. In every method the change of the bonds alone scatters more than that of mass. The lowest resonance is at 4.0 THz in PBEsol, but r²SCAN and HSE06 have none in the range that was searched.", "structure": {"host": {"cell_in_Å": {"r²SCAN": {"a": 5.677}, "HSE06": {"a": 5.676}, "PBEsol": {"a": 5.682}}, "sites_in_r²SCAN": [["Al", "4a", 0.0, 0.0, 0.0], ["As", "4c", 0.25, 0.25, 0.25]], "starting_structure": "a measured one from the Crystallography Open Database"}, "the_guest's_place_in_r²SCAN_as_fractions_of_the_cell": [0.25, 0.084, 0.25], "nearby_atoms_in_r²SCAN_in_Å_from_the_guest_with_x_along_a_and_y_in_the_plane_of_a_and_b": [["F", 0.0, 0.0, 0.0], ["Al", -1.28, -0.61, -1.28], ["Al", 1.28, -0.61, 1.28], ["As", -2.83, -1.92, 0.05], ["As", -0.05, -1.92, 2.83], ["As", 2.83, -1.92, -0.05], ["As", 0.05, -1.92, -2.83], ["Al", 1.76, 2.71, -1.76], ["Al", -1.76, 2.71, 1.76], ["As", -2.69, 0.91, -2.69], ["As", 2.69, 0.91, 2.69], ["Al", -1.45, -3.39, 1.45], ["Al", 1.45, -3.39, -1.45], ["As", 2.87, 0.91, -2.87], ["As", -2.87, 0.9, 2.87]]}, "notes": {"on all the methods": ["These values are for this defect alone, spread at random, with no clusters or precipitates. The higher concentrations may be far more than the crystal can dissolve.", "A charged defect comes with free carriers or with other defects that balance its charge, and their own scattering is left out, as is any heat that carriers conduct. For a shallow dopant, the free carriers can scatter more than the dopant does.", "The charge's pull on the ions is included only within the supercell. In 16 tests in r²SCAN, carrying it on to 11 Å by Coulomb's law typically raised the added resistivity by about 10% (from −4 to +21%), so it's probably a little low here, unless other charges screen that pull. The rates at the lowest frequencies typically rose by half, and at most nearly threefold, while some others fell. In 56 more tests it moved the lowest resonance by over 10% in about a tenth, and at most by a factor of two.", "In r²SCAN the guest has moved 0.9 Å off the site of the As that it replaces, so it isn't a plain substitution.", "Spin–orbit coupling is left out.", "In r²SCAN, the added resistivity at 1e20 per cm³ changes by 1.4% without the finest mesh of wavevectors, by relaxation times, and by 0.63% if the second neighbours' own force constants come from the strain alone.", "The pure crystal's own force constants and scattering rates were calculated once beforehand, in 100 core-hours, which the runs below leave out.", "VASP prints its BRMIX warning once in a charged cell's first, rough run, since that starts from neutral atoms' density. That one is harmless."]}, "run_times": ["r²SCAN relaxation in VASP, 2 runs (64 to 216 atoms): 652 to 692 s each on 32 vCPUs (AMD EPYC).", "r²SCAN relaxation in VASP (64 atoms): 55 s on 16 vCPUs (Intel Xeon).", "r²SCAN force constants in VASP (64 atoms): 1,454 s on 16 vCPUs (AMD EPYC).", "the change in the force constants, and the supercell's stability, 4 runs: 2 to 3 s each on 4 vCPUs (AMD EPYC, Intel Xeon).", "r²SCAN force constants in VASP, 5 runs (216 atoms): 943 to 1,903 s each on 32 vCPUs (AMD EPYC, Intel Xeon).", "the T-matrix, and the Boltzmann equation in phono3py, 3 runs: 303 to 460 s each on 16 vCPUs (Intel Xeon).", "the scattering's phase shifts, for any resonances, 3 runs: 84 to 123 s each on 16 vCPUs (AMD EPYC, Intel Xeon).", "HSE06 relaxation in VASP (64 atoms): 330 s on 16 vCPUs (Intel Xeon).", "HSE06 force constants in VASP, 2 runs (64 atoms): 473 to 1,869 s each on 16 vCPUs (AMD EPYC, Intel Xeon).", "PBEsol relaxation in VASP (64 atoms): 53 s on 16 vCPUs (Intel Xeon).", "PBEsol force constants in VASP (64 atoms): 294 s on 16 vCPUs (Intel Xeon)."]}